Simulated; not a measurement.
{"formula": "PrScO3", "space_group": "Pnma", "property": "a lanthanide's 4f levels, the gap with them, and whether a valence holds", "method": {"name": "r²SCAN+U on the 4f shell, starting from the crystal as relaxed in r²SCAN", "program": "our DFT code", "settings": {"U": 5, "valence": 3}, "run_in": "r²SCAN+U, with Pr³⁺ and U = 5 eV", "in_general": "The crystal is recalculated, unmoved, with U on the 4f electrons, their spins usually parallel, without spin–orbit coupling or multiplets. Gaps are mostly too narrow: at U = 5 eV, EuO gets 0.3 eV in its measured cell, against 0.9 measured (Steeneken, arXiv:1203.6771), and less if relaxed without U. Trivalent ions' 4f levels lie 1.5 to 2.5 eV too low against anions' states, which widens Ce³⁺'s gaps. Our DFT code or VASP gives the states and their weights on the 4f shell, and our own scripts steer the shell to its valence and read the levels from those weights.", "caveats": ["Against an anion's states this method often puts a trivalent ion's 4f levels 1.5 to 2.5 eV too low, as measured gaps show. So the filled one may really lie above them.", "The U of 5 eV was chosen here among published values, partly by the measured gaps of the lanthanides' sesquioxides, which may have included this crystal.", "Our PAW files hold the 4f electrons of Pr in the core, as those of a trivalent ion, so its 4f moments and levels are left out unless a method treats that shell by name."]}, "notes": ["Which orbitals are filled was chosen by a search in PBEsol+U, which doesn't prove that no filling is lower."], "values": {"band_gap_with_the_4f_electrons_by_r²SCAN+U_in_eV": 4.55, "position_of_the_highest_filled_4f_level_by_r²SCAN+U_in_eV": -1.1, "position_of_the_lowest_empty_4f_level_by_r²SCAN+U_in_eV": 4.6, "whether_the_4f_shell_keeps_its_valence_in_r²SCAN+U": true}, "structure": {"cell": {"a": 5.812, "b": 8.054, "c": 5.618}, "sites": [["Pr", "4c", 0.0536, 0.25, 0.4855], ["Sc", "4a", 0, 0, 0], ["O", "4c", 0.4638, 0.25, 0.603], ["O", "8d", 0.2023, 0.5548, 0.7017]], "relaxed_in": "r²SCAN", "starting_structure": "a measured one from the Crystallography Open Database"}, "notes_on_the_results": {"notes": ["4f levels: our DFT code calculated the crystal again in r²SCAN+U, with U − J = 5 eV on Pr's 4f electrons, which are in the valence, without spin–orbit coupling and without moving an atom. It started Pr as Pr³⁺, 4f², with all 4f spins parallel.", "The shell keeps that count. Its empty orbitals take 0.17 electrons more, by mixing with the neighbours' states.", "The highest filled 4f level is centred 1.1 eV below the top of the filled states that are less than half 4f, and the lowest empty one 4.6 eV above that top. Against an anion's states this method often puts a trivalent ion's 4f levels 1.5 to 2.5 eV too low, as measured gaps show. So the filled one may really lie above them.", "Band gap with the 4f electrons: 4.55 eV, from states that are 2% 4f to states that are 89% 4f.", "The spin moment on Pr is 1.91 μB, and the net spin moment 2.00 μB per formula unit. By Hund's rules the free ion has an orbital moment too, which is left out here, and which opposes the spin, for J = 4 and gJ = 3.20 μB."]}, "run_times": {"this_calculation": ["Our DFT code, r²SCAN+U ground state and band edges, after a search of 4f occupations in PBEsol+U (20 atoms, 24 k-points, spin-polarised): 2.8 min on 16 vCPUs (AMD EPYC)."]}}